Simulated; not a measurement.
{"formula": "CuAlO2", "space_group": "R-3m", "property": "point defect", "of": {"defect": "Ce on Cu's site"}, "method": {"name": "r²SCAN supercell at one k-point, searched from several starting structures in PBEsol, corrected for its size, and set against HSE06's band edges", "program": "VASP 6.6.1, with our DFT code for the band edges and the permittivity, and pydefect 0.10.1 for the correction", "known_error": "Levels of a 4f shell weren't checked against measurement, but in r²SCAN Eu's lay 1.1 and 2.9 eV nearer the valence band, in two crystals, than an empirical model of spectra puts them; formation energies were 0.5 eV off for Schottky and Frenkel pairs, nearly all in halides, and a like calculation of neutral oxygen vacancies was 0.8 eV off."}, "notes": ["Charges from +3 to −3 were calculated, in a supercell of 80 atoms whose images lie 9.9 Å apart. There, at one mean-value k-point, away from Γ, VASP relaxed 25 defect structures with PBEsol, and then, with r²SCAN, the best at each charge that the defect held. A relaxation stops, often at its first step in the second functional, once it is predicted to gain under 4 meV more in the first or 8 meV in the second, and that gain is counted. One that runs out of steps may have up to 50 meV left. The size correction (after Kumagai and Oba) uses a static permittivity of 6.7 to 10.2 by axis.", "Each charge's spin was chosen in PBEsol, at a k-point that splits degenerate levels, so a higher one may be the true one. Only the nearest neighbours are listed, so longer bonds may be left out.", "The remaining notes are on the crystal's structure and ground state.", "r²SCAN puts Cu's and Ag's filled d levels too high, so such a compound's gap is typically 0.8 to 1.5 eV too narrow, and can close."], "caution": "Some of these results are doubtful; see the notes after them.", "structure": {"cell": {"a": 2.845, "c": 16.943}, "sites": [["Cu", "3a", 0, 0, 0], ["Al", "3b", 0, 0, 0.5], ["O", "6c", 0, 0, 0.1098]], "relaxed_in": "r²SCAN", "starting_structure": "a calculated one from the Materials Project"}, "values": {"stable_charges": null, "transition_levels": null, "formation_energy_with_fermi_level_at_valence_band_top_eV": null, "formation_energy_with_fermi_level_in_mid_gap_eV": null}, "ground_state": {"method": "r²SCAN", "program": "our DFT code", "energy_above_hull_meV_per_atom": 0, "magnetic_order": "none"}, "notes_on_the_results": {"notes": ["The band edges are HSE06's, by our DFT code, 3.5 eV apart. Aligned by the mean electrostatic potential, HSE06's valence-band top lies 0.87 eV below r²SCAN's, and its conduction-band bottom 0.35 eV above r²SCAN's, whose gap is 2.26 eV with the supercell's settings. Unless it is said below, a deep level stays put while those edges move, so its depth changes by that edge's shift.", "The defect's levels aren't settled, since at a charge of +1 and 0 a run didn't finish or didn't settle.", "The study goes on without counting those runs of the defect, so none of the numbers below is settled. As the Fermi level rises through the gap, the defect's charge goes from +3 to +2, then +1, then 0. (+3/+2) lies 0.12 eV above the valence-band top and 3.36 eV below the conduction-band bottom. (+2/+1) lies 2.69 eV above the valence-band top and 0.79 eV below the conduction-band bottom. (+1/0) lies 3.19 eV above the valence-band top and 0.29 eV below the conduction-band bottom. At a charge of +1 and 0 the electron has a wide orbital made of the band's own states, so that electron's energy is counted from the conduction-band bottom, and moves with it from r²SCAN to HSE06.", "At a charge of +3, it has 2 O at 2.15 Å, where Cu had 2 O at 1.86 Å, and lies 1.0 Å off the site. At a charge of +2, with one unpaired electron and 96% of the atoms' spin on one Ce, it has 2 O at 2.19 Å, where Cu had 2 O at 1.86 Å, and lies 1.0 Å off the site. At a charge of +1, with two unpaired electrons and 63% of the atoms' spin on one Ce, it has 6 O at 2.24 to 2.72 Å and 2 Cu at 2.66 to 2.69 Å, where Cu had 2 O at 1.86 Å and 2 Cu at 2.84 Å, and lies 1.1 Å off the site, and 2 Cu atoms have moved 0.7 Å away from the defect's site. At a charge of 0, with one unpaired electron and 81% of the atoms' spin on one Ce, it has 6 O at 2.26 to 2.71 Å and 2 Cu at 2.67 Å, where Cu had 2 O at 1.86 Å and 2 Cu at 2.84 Å, and lies 1.2 Å off the site, and 2 Cu atoms have moved 0.7 to 0.8 Å away from the defect's site.", "Formation energy, not settled: 6.47 eV with the Fermi level in mid-gap (2.87 eV at the valence-band top and 8.87 eV at the conduction-band bottom), under the conditions of growth that favour the defect most, with chemical potentials, counted from the elements at 0 K, of −7.64 eV for Ce and 0.00 eV for Cu, in equilibrium with elemental Cu, solid Al₂O₃ from the Materials Project and solid CeO₂ from the Materials Project.", "At a charge of +1 the defect can capture a hole from the valence-band top, which frees 2.69 eV. Its luminescence isn't settled, since its levels aren't, so these numbers are only for information. The atoms then move, by 1.6 amu^½ Å in mass-weighted distance, and give 0.29 eV to phonons, so the emission peaks at 2.40 eV. Of that relaxation, 0.12 eV is the correction for the cell's size, mostly for the ions' polarisation beyond it. The motion and its forces are only those within the cell. By the forces that set off that motion, the phonons' mean energy is 68 meV, and so the Huang–Rhys factor is 4.2. That makes the band 0.33 eV wide at half its height in the cold, and 0.35 eV at 300 K. The two states' parabolas cross 5.0 eV up, which is the classical barrier to capture without light. Any error in HSE06's gap passes into these energies.", "At a charge of +1 and 0 at least one starting structure didn't settle, or rearranged the whole cell, and is left out. Where Ce has a partly filled d or f shell, its levels are less sure, since r²SCAN misplaces such a shell. Spin–orbit coupling is left out, though it is strong in the f shell of Ce. That near the valence-band top, and at so high a charge, (+3/+2) may not lie in the gap at all, given the error of the correction for the cell's size."]}, "run_times": {"this_property": ["Our DFT code, r²SCAN single point (4 atoms, 256 k-points): 4 s on 4 vCPUs (Intel Xeon).", "Our DFT code, HSE06 single point with band energies (4 atoms, 256 k-points, bands at 5 k-points): 23 s on 16 vCPUs (AMD EPYC).", "Our DFT code, r²SCAN single point with band energies (4 atoms, 500 k-points, bands at 4 k-points): 5 s on 4 vCPUs (AMD EPYC).", "Our DFT code, r²SCAN DFPT Γ-point phonons, permittivity and Born charges with their ground state (4 atoms, 400 k-points, further k-points of its own for the field's response): 13 s on 4 vCPUs (AMD EPYC).", "pydefect, finite-size charge corrections, 29 runs: 2 to 4 s each on 4 vCPUs, summing to 73 s.", "Its runs, timed or not, include those on the perfect crystal, and any on an element, but not those behind its hull of competing phases."]}}